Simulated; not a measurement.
{"formula": "MgZn2CrN4", "space_group": "Pmn2_1", "property": "Bader charges", "method": {"name": "r²SCAN, with Bader's analysis of the density", "program": "our DFT code", "known_error": "In our tests on over 100 crystals, our DFT code's and VASP's mean charges of an element differed by 0.01 e in the median, and by about 0.3 e at most, in perchlorates, where our DFT code's match a calculation with all the electrons."}, "notes": ["A Bader charge is not an oxidation state: in a salt it's usually smaller, and in an alloy it also counts how the atoms share the space.", "Our own script averages the atoms' charges, and gives any maximum of the density on a bond between two like atoms of a non-metal or metalloid to those atoms.", "The remaining notes are on the crystal's structure and ground state.", "The gap in r²SCAN is typically 20 to 30% too narrow, by our tests."], "structure": {"cell": {"a": 6.428, "b": 5.511, "c": 5.2}, "sites": [["Mg", "2a", 0, 0.1554, 0], ["Zn", "4b", 0.2466, 0.3306, 0.4927], ["Cr", "2a", 0, 0.8231, 0.4938], ["N", "2a", 0, 0.1247, 0.5963], ["N", "2a", 0, 0.8127, 0.1623], ["N", "4b", 0.223, 0.6769, 0.6069]], "relaxed_in": "r²SCAN", "starting_structure": "a calculated one from the Alexandria database"}, "values": {"mean_charges_e": {"Mg": 1.71, "Zn": 1.16, "Cr": 1.86, "N": -1.47}, "mean_basin_volumes_Å3": {"Mg": 5.3, "Zn": 10.6, "Cr": 7.5, "N": 14.5}}, "ground_state": {"method": "r²SCAN", "program": "our DFT code", "energy_above_hull_meV_per_atom": 0, "magnetic_order": "none"}, "run_times": {"this_property": ["Our DFT code, r²SCAN single point with Bader charges (16 atoms, 200 k-points): 35 s on 4 vCPUs (AMD EPYC)."]}}